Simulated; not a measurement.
{"formula": "Pd2TiTe3", "space_group": "P2_1/m", "property": "electric field gradients and quadrupole couplings", "method": {"name": "r²SCAN+rVV10", "program": "our DFT code", "known_error": "In our tests on 74 crystals, 83 quadrupole couplings of various elements lay typically 10% from the measured ones, and within 25% four times in five, though small ones can be far off."}, "notes": ["The gradients are for atoms at rest. Vzz is the tensor's principal value of largest size. A coupling is the size of eQVzz/h, for the isotope's tabulated quadrupole moment Q (Stone, IAEA, INDC(NDS)-0833, 2021). A site's number counts its element's sites in the structure's order.", "Spin–orbit coupling is left out, which can move the gradients at and beside Te. In our tests it moved some heavy elements' by next to nothing, and Bi's in Bi₂Se₃ by over half."], "caution": "Some of these results are doubtful; see the notes after them.", "values": {"sites": {"Pd1": {"Vzz_1e21_V_per_m2": -7.73, "asymmetry": 0.65, "isotope": "105Pd", "quadrupole_coupling_size_MHz": 123, "highest_NQR_line_MHz": 34.6}, "Pd2": {"Vzz_1e21_V_per_m2": 4.28, "asymmetry": 0.38, "isotope": "105Pd", "quadrupole_coupling_size_MHz": 68.3, "highest_NQR_line_MHz": 19.9}, "Ti": {"Vzz_1e21_V_per_m2": -1.05, "asymmetry": 0.62, "Vzz_axis": "at 16° to its shortest bond (to Te)", "isotope": "49Ti", "quadrupole_coupling_size_MHz": 6.29, "highest_NQR_line_MHz": 1.29}, "Te1": {"Vzz_1e21_V_per_m2": -32.6, "asymmetry": 0.73}, "Te2": {"Vzz_1e21_V_per_m2": 13.8, "asymmetry": 0.14}, "Te3": {"Vzz_1e21_V_per_m2": -15.5, "asymmetry": 0.61}}}, "structure": {"cell": {"a": 7.431, "b": 3.873, "c": 11.336, "beta": 116.13}, "sites": [["Pd", "2e", 0.0197, 0.25, 0.4145], ["Pd", "2e", 0.1342, 0.25, 0.0691], ["Ti", "2e", 0.9908, 0.25, 0.794], ["Te", "2e", 0.2439, 0.25, 0.6801], ["Te", "2e", 0.3038, 0.25, 0.3307], ["Te", "2e", 0.7262, 0.25, 0.0273]], "relaxed_in": "r²SCAN+rVV10", "starting_structure": "a calculated one from the Alexandria database"}, "ground_state": {"method": "r²SCAN+rVV10", "program": "our DFT code", "energy_above_hull_meV_per_atom": 55, "magnetic_order": "none"}, "notes_on_the_results": {"notes": ["The gradient at Pd1 and Pd2 is what is left of large parts that cancel. In our repeats of gradients over 0.3 × 10²¹ V/m² that passed our other checks, our DFT code's and VASP's sizes differed by over a quarter at 3 of 36 sites of Pd and 12 of 55 of Pt.", "At Pd1, Pd2, Te1, Te2 and Te3, a coarser mesh of k-points may change the gradient by up to a quarter, or by 0.04 × 10²¹ V/m² where it is small."]}, "run_times": {"this_property": ["Our DFT code, r²SCAN+rVV10 single point with electric field gradients, 2 runs (12 atoms): 17 s (320 k-points) and 26 s (630 k-points) on 16 vCPUs (AMD EPYC)."]}}